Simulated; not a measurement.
{"formula": "DyNiBi", "space_group": "F-43m", "property": "Bader charges", "method": {"name": "r²SCAN, with Bader's analysis of the density", "program": "our DFT code", "known_error": "In our tests on ten compounds of lanthanides with 4f in the core, our DFT code's charge on the lanthanide was 0.03 to 0.08 e higher than VASP's, and no other element's differed by more."}, "notes": ["A Bader charge is not an oxidation state: in a salt it's usually smaller, and in an alloy it also counts how the atoms share the space.", "Our own script averages the atoms' charges, and gives any maximum of the density on a bond between two like atoms of a non-metal or metalloid to those atoms.", "The values leave out spin–orbit coupling.", "The remaining notes are on the crystal's structure and ground state.", "Dy is calculated as trivalent, with its 4f electrons held in the core, so their moment and levels are left out. Its PAW file is pslibrary's, regenerated with an added f projector that was set by agreement with VASP.", "The ground state's band edges weren't searched for again with spin–orbit coupling, so its gap with that may be too wide. The ground state's two gaps alone don't show whether spin–orbit coupling has inverted the bands.", "Without spin–orbit coupling, the gap in r²SCAN of a compound of Pb, Bi or Po can be far wider than the real one, as it is in PbTe and Bi₂Te₃.", "The ground state's values with spin–orbit coupling are our DFT code's without it, plus the changes that VASP finds in r²SCAN, since our DFT code can't add it with our PAW files that hold 4f electrons in the core."], "values": {"mean_charges_e": {"Dy": 1.5, "Ni": -0.76, "Bi": -0.74}, "mean_basin_volumes_Å3": {"Dy": 17.3, "Ni": 17.4, "Bi": 31.7}}, "structure": {"cell": {"a": 6.428}, "sites": [["Dy", "4a", 0, 0, 0], ["Ni", "4c", 0.25, 0.25, 0.25], ["Bi", "4b", 0.5, 0.5, 0.5]], "relaxed_in": "r²SCAN", "starting_structure": "a calculated one from the Materials Project"}, "ground_state": {"method": "r²SCAN", "program": "our DFT code", "energy_above_hull_meV_per_atom": 0, "magnetic_order_without_4f_moments": "none"}, "run_times": {"this_property": ["Our DFT code, r²SCAN single point with Bader charges (3 atoms, 8×8×8 k-mesh): 5 s on 4 vCPUs (AMD EPYC)."]}}